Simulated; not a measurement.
{"formula": "BiSBr", "space_group": "Pnma", "property": "relaxed structure and ground state", "method": {"name": "r²SCAN", "program": "ABINIT 10.8.3", "in_general": "The crystal is relaxed with density functional theory in ABINIT, a plane-wave PAW code, using r²SCAN, a meta-GGA functional, with spin. DFT starts from a learned potential's guess (PET-MAD or PET-OMat) where that lies near the starting structure, and from the starting structure too where the guess goes far. A few collinear magnetic orders are tried wherever a moment survives, and the relaxation keeps the starting symmetry unless such an order lowers it. All this is at 0 K, for perfectly ordered crystals, without zero-point energy, spin–orbit coupling, a Hubbard U or long-range dispersion forces. ABINIT's PAW files are the JTH set, which was made with PBE.", "caveats": ["Spin–orbit coupling, which is left out, may narrow this gap. In our tests on 266 insulators with bismuth, pooled over methods from PBE and r²SCAN to hybrids and G₀W₀, it took 0.45 eV off the gap in the median, and up to 1.7."]}, "values": {"volume_Å3_per_atom": 28.86, "density_g_per_cm3": 6.15, "formation_energy_eV_per_atom": -0.642, "band_gap_eV": 2.35, "least_direct_gap_eV": 2.36, "magnetic_order": "none"}, "structure": {"cell": {"a": 8.369, "b": 4.084, "c": 10.134}, "sites": [["Bi", "4c", 0.1266, 0.25, 0.132], ["S", "4c", 0.3337, 0.25, 0.4543], ["Br", "4c", 0.0163, 0.25, 0.6815]], "relaxed_in": "r²SCAN", "starting_structure": "a calculated one from the Materials Project", "before_relaxation": {"space_group": "Pnma", "cell": {"a": 8.39, "b": 4.085, "c": 10.011}, "sites": [["Bi", "4c", 0.128, 0.25, 0.1326], ["S", "4c", 0.3347, 0.25, 0.4524], ["Br", "4c", 0.0126, 0.25, 0.6789]]}}, "notes_on_the_results": {"notes": ["Relaxed BiSBr: space group Pnma, 12 atoms in the primitive cell, 28.86 Å³ per atom, 6.15 g/cm³", "Neighbours: Bi has 3 S (1 at 2.60 and 2 at 2.74 Å) and 2 Br at 3.03 Å. S has 3 Bi (1 at 2.60 and 2 at 2.74 Å). Br has 2 Bi at 3.03 Å (85° apart). The shortest Bi–Bi distance is 3.98 Å.", "The strongest bonds, judged by their lengths, form chains, and the shortest contact between those is S–Br at 3.51 Å.", "Formation energy: −0.642 eV per atom, from rhombohedral Bi (space group R-3m), orthorhombic S₈ (space group Fddd) and solid Br₂ (space group Cmce).", "Magnetism: no moments survive from a start with parallel spins.", "Band gap (r²SCAN): 2.35 eV, indirect, from a point near k = (0, 0.19, 0) to a point near k = (0.21, 0, 0.31). The least direct gap is 2.36 eV, at a point near k = (0.21, 0, 0.31). Spin–orbit coupling, which is left out, may narrow this gap. In our tests on 266 insulators with bismuth, pooled over methods from PBE and r²SCAN to hybrids and G₀W₀, it took 0.45 eV off the gap in the median, and up to 1.7. Here k is in the reciprocal axes of the conventional cell."]}, "run_times": {"this_calculation": ["ABINIT, r²SCAN single point (12 atoms, 16 k-points, spin-polarised, light settings): 4.1 min on 16 vCPUs (AMD EPYC).", "The learned potential PET-OMat, finite-difference Hessian to precondition DFT's relaxation, 2 runs (12 atoms): 13 s each on 4 vCPUs (AMD EPYC).", "ABINIT, r²SCAN relaxation, 2 runs (12 atoms, 3 steps): 6.3 min (16 k-points) and 14 min (72 k-points) on 16 vCPUs (AMD EPYC).", "ABINIT, r²SCAN single point with band energies (12 atoms, 36 k-points, bands at 142 k-points): 8.4 min on 16 vCPUs (AMD EPYC).", "Together these used 8.7 vCPU-hours."]}}